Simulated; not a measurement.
{"formula": "Ag3Bi4S8", "space_group": "C2/m", "property": "optical response and colour of a metal", "method": {"name": "r²SCAN", "program": "dft", "known_error": "In our tests on 21 metals, its reflectance near 633 nm missed the measured one by 4 percentage points in the median, but by 19 to 28 in copper, TiN and AuAl₂, and in an earlier test by 38 in VN."}, "notes": ["The spectrum is that of independent particles, without local fields or spin–orbit coupling. The free electrons' damping isn't calculated, but taken as 0.1 eV. The transitions between bands are smeared by 0.1 eV, and their lifetimes, which would smooth peaks and dips, are left out.", "A reflectance is a flat surface's at normal incidence, and the colour is that of its mirror reflection in daylight. They and ε are means over polarisations. The film is free-standing and has that mean ε, and the sunlight is AM1.5G. The sphere is far smaller than the wavelength, and a value for a range is a mean over photon energy.", "r²SCAN puts the filled d bands of Ag too high, so any transitions from them begin too low, in a true metal by some tenths of an eV.", "The lowest plasmon is taken as the first energy at which ε₁ rises through zero with an ε₂ under 2, or under 5 if that zero is sharp. The strongest peak of energy loss can lie far higher. Over 8 eV ε₁ often grazes zero, so the plasmon can be many eV wide, and another zero could have counted. Its energy hasn't been tested against measurement."], "structure": {"cell": {"a": 11.002, "b": 11.197, "c": 7.849, "beta": 133.65}, "sites": [["Ag", "2a", 0, 0, 0], ["Ag", "4e", 0.25, 0.25, 0], ["Bi", "2b", 0, 0.5, 0], ["Bi", "2c", 0, 0, 0.5], ["Bi", "4f", 0.25, 0.25, 0.5], ["S", "4g", 0, 0.2477, 0], ["S", "4h", 0, 0.2501, 0.5], ["S", "4i", 0.2409, 0, 0.9935], ["S", "4i", 0.257, 0, 0.5004]], "relaxed_in": "r²SCAN", "starting_structure": "a calculated one from the Alexandria database"}, "values": {"unscreened_plasma_energy_of_free_electrons_eV": 2.21, "least_unscreened_plasma_energy_over_polarisations_eV": 1.93, "polarisation_of_plasmon_and_onset": "in the direction in which the crystal conducts best", "lowest_plasmon_eV": 17.4, "interband_onset_eV": null, "reflectance_percent": {"450 nm": 45, "550 nm": 43, "633 nm": 42, "650 nm": 42}, "permittivity_at_633_nm": {"ε1": 12, "ε2": 13}, "interband_ε2": {"0.5 eV": 12, "0.75 eV": 8.3, "1 eV": 8.9, "1.25 eV": 8.8, "1.5 eV": 10, "2 eV": 13, "3 eV": 16, "5 eV": 8.7}, "colour_CIELAB": {"L*": 72, "a*": 0, "b*": -2, "C*": 2}, "sunlight_absorbed_by_an_opaque_piece_percent": 58, "daylight_through_a_10_nm_film_percent": 28, "width_of_hyperbolic_range_eV": 0.0, "absorption_of_a_small_sphere_in_water_um2_per_um3": {"400 to 700 nm": 10, "700 to 1350 nm": 3.8}, "mean_interband_ε2_from_800_to_2500_nm": 9.3}, "ground_state": {"method": "r²SCAN", "program": "dft", "energy_above_hull_meV_per_atom": 80, "magnetic_order": "none"}, "notes_on_the_results": {"notes": ["The free electrons' plasma energy is 2.21 eV (2.4 along a, 2.3 along b and 1.9 perpendicular to the ab plane). The plasmon is given for light polarised in the direction in which the crystal conducts best. That polarisation's ε₁ first rises through zero at 0.60 eV, but with an ε₂ of 13 that is too damped to count as a plasmon. The lowest zero that is sharp, or has little loss, is the plasmon at 17.40 eV.", "Up to 8 eV, the mean ε₂ of the transitions between bands has a local peak of 16 at 2.8 eV. For light polarised in the direction in which the crystal conducts best, the ε₂ of the transitions between bands is already over 1 at 0.3 eV, the lowest energy that is looked at, so no onset is given. A clear window, in which it stays under 1 just above the plasmon, is looked for only where the plasmon lies under 5 eV.", "The absorption of a small sphere of it in water has no strong, clear peak between 0.5 and 5 eV, but rises to 62 μm² per μm³ by 5 eV. The sphere's plasmon needs ε₁ near −3.5 and a small ε₂.", "From 3.49 eV to 4.32 eV, ε₁ is negative for one polarisation and positive for another, and that is the widest of several such stretches. But to count as hyperbolic it has to be larger in size than ε₂ in both, and no such range is 0.05 eV wide. Within that stretch it comes nearest at 4.21 eV, where ε is −1.2 + 12i along b and 1.6 + 14i at 18° from c."]}, "run_times": {"this_property": ["r²SCAN single point with independent-particle optics (15 atoms, 192 k-points, 96-point k-mesh for the optics, 181 bands, k·p interpolation between the k-points): 39 s on 16 vCPUs (AMD EPYC)."]}}